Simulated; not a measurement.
{"formula": "TaNiRh", "space_group": "P6_3/mmc", "property": "Bader charges", "method": {"name": "r²SCAN, with Bader's analysis of the density", "program": "our DFT code", "known_error": "In our tests on over 100 crystals, our DFT code's and VASP's mean charges of an element differed by 0.01 e in the median, and by about 0.3 e at most, in perchlorates, where our DFT code's match a calculation with all the electrons."}, "notes": ["A Bader charge is not an oxidation state: in a salt it's usually smaller, and in an alloy it also counts how the atoms share the space.", "Our own script averages the atoms' charges, and gives any maximum of the density on a bond between two like atoms of a non-metal or metalloid to those atoms.", "Electrons between the atoms, as in an electride, count as an atom's unless the density has a maximum there.", "The values leave out spin–orbit coupling."], "structure": {"cell": {"a": 4.248, "c": 5.303}, "sites": [["Ta", "2c", "1/3", "2/3", 0.25], ["Ni", "2d", "1/3", "2/3", 0.75], ["Rh", "2a", 0, 0, 0]], "relaxed_in": "r²SCAN", "starting_structure": "a calculated one from the Alexandria database"}, "values": {"mean_charges_e": {"Ta": 1.47, "Ni": -0.65, "Rh": -0.83}, "mean_basin_volumes_Å3": {"Ta": 12.7, "Ni": 12.4, "Rh": 16.3}}, "ground_state": {"method": "r²SCAN", "program": "our DFT code", "energy_above_hull_meV_per_atom": 41, "magnetic_order": "none"}, "run_times": {"this_property": ["Our DFT code, r²SCAN single point with Bader charges (6 atoms, 1,440 k-points): 20 s on 4 vCPUs (AMD EPYC)."]}}